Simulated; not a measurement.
{"material": "amorphous SiO₂/largely crystalline HfO₂ with an oxide layer of 75% U and 25% B", "family": "dipole layers between amorphous silica and largely crystalline hafnia", "design": {"dopant": "U", "codopant": "B", "share": 25}, "added_cations_1e14_per_cm2": {"B": 1.81, "U": 5.44}, "method": "Learned potentials made this structure. NEP89 quenched the two films, and PET-MAD relaxed them, and then, with every mass set to 25 u, melted the middle of the stack at 5000 K, held it at 3200 K for 4.5 ps, cooled it to 1400 K in 9 ps and then to 100 K, and relaxed it. r²SCAN at 500 eV (PAW, Γ point, dipole correction) then relaxed it for up to 12 steps, towards 0.12 eV/Å. Atoms tagged 0 stayed where the potentials put them, and those tagged 2 moved as one body. The undoped stacks' and crystalline oxides' values were calculated beforehand in the DFT code, with the same PAW files. A threshold shift is the vacuum step of a blank, which is the same stack with a layer of HfO₂, less this stack's.", "check_against_measurements": "This method missed its check: for six elements, differences between mean shifts were 0.32 V off, where 0.25 was allowed and predicting no change gives 0.44. That supports a large change's direction, and not its size. The other quantities are unchecked. No measured shift was compared for B. No measured shift was compared for U.", "limits": "There is no silicon channel, gate metal or fixed charge, and the layer was put at the interface by hand. The potentials have no explicit long-range electrostatics. PET-MAD's energies favour large dipoles more than r²SCAN's do, so it probably exaggerates differences between layers. The slab's free faces can set its gap. The melt's height is fixed by an assumed volume for each oxide, which the added thickness mostly repeats.", "note": "This is one small glass. Its step scatters from glass to glass by 0.6 to 1.2 V, depending on the layer, so only the mean of many is a prediction. A state's shares are as the DFT code divides it among the atoms, and another division would give other shares.", "zero_of_the_shifts": "The blank only adds HfO₂ to HfO₂, which should shift nothing, yet its vacuum step lies 0.26 ± 0.05 V from that of the stack with no layer, for an unknown cause. So the zero of these shifts is unsure by about that much, and those from the blank were mostly more negative than the measured ones.", "threshold_shift_of_all_cells_V": {"mean": -0.336, "standard_error": 0.064, "cells": 117, "mean_from_the_stack_with_no_layer": -0.076}, "r2SCAN": {"vacuum_step_hafnia_less_silica_eV": -0.788, "slab_gap_eV": 1.184, "highest_filled_state_shares": {"Si": 0.0, "O": 0.95, "Hf": 0.05, "U": 0.0, "B": 0.0}, "lowest_empty_state_shares": {"Si": 0.0, "O": 0.08, "Hf": 0.0, "U": 0.92, "B": 0.0}, "threshold_shift_V": 0.167, "largest_force_left_eV_per_angstrom": 0.042, "dopants": {"B": {"effective_coordination_number": 3.44, "oxygen_bond_angstrom": 1.42, "share_of_its_oxygens_on_Si": 0.29, "share_of_its_oxygens_on_Hf": 0.57}, "U": {"effective_coordination_number": 4.09, "oxygen_bond_angstrom": 1.995, "share_of_its_oxygens_on_Si": 0.26, "share_of_its_oxygens_on_Hf": 0.52}}, "Si_O_Si_bridges": 40, "oxygens_on_one_Si": 16, "O_O_bonds": 0}, "structure_from_the_learned_potentials": {"cell_angstrom": [10.5, 10.5, 31.0], "elements": "Si O O Si Si O O O O Si O O O Si O Si O Si O O O O Si O Si Si Si Si O O Si O O O Si Si Si Si O O O O Si O O O Si O O O O O O O O Si O O O O O O O O O Si O Si O Si O Si O O O Hf O O Hf O Hf Hf Hf O O Hf Hf O Hf O O O Hf O Hf O O O O O Hf Hf O O Hf O Hf O O O O O O Hf Hf O O Hf O O O O O Hf O Hf O O O Hf O Hf O O O Hf Hf O O Hf O O O O U O O O O O O U O B O O O O O U O O O B O O O U O O U U O", "tags": "01111010111010101101110001110011001101001000010100111111110111100010000121221121212121122221121111212221221111211112212212112222221221121211212111111111111111111111111111111", "positions_angstrom": [[6.169, 8.598, 8.858], [0.432, 9.984, 11.979], [3.482, 8.67, 12.036], [9.441, 9.871, 11.34], [0.192, 3.717, 11.463], [3.147, 6.063, 7.098], [7.432, 6.32, 10.474], [7.966, 6.501, 6.355], [5.236, 8.16, 10.114], [8.43, 9.611, 14.082], [1.145, 2.72, 12.286], [3.481, 0.656, 8.518], [9.684, 4.445, 12.456], [1.668, 5.991, 7.789], [5.45, 7.463, 16.617], [1.436, 3.488, 6.489], [0.752, 0.107, 17.278], [2.555, 5.975, 14.59], [7.749, 8.847, 9.049], [8.827, 5.784, 14.445], [5.083, 1.497, 10.482], [1.139, 6.796, 14.531], [9.06, 3.06, 6.835], [9.16, 4.525, 7.479], [2.323, 1.757, 8.706], [8.482, 4.475, 13.509], [6.378, 5.457, 11.455], [1.906, 6.222, 10.795], [2.502, 4.258, 5.476], [5.231, 5.897, 5.698], [8.404, 7.505, 9.837], [9.831, 3.058, 10.249], [0.892, 1.212, 9.227], [1.892, 6.64, 9.268], [4.434, 7.534, 11.387], [7.953, 1.896, 15.292], [6.396, 6.218, 6.842], [1.003, 5.845, 19.921], [6.425, 4.864, 7.78], [9.197, 1.808, 7.868], [9.742, 8.64, 14.294], [5.918, 7.503, 7.698], [6.14, 3.351, 7.202], [2.119, 2.193, 7.153], [5.834, 2.175, 8.272], [3.091, 2.911, 9.678], [3.899, 4.96, 6.126], [5.592, 6.698, 12.191], [10.445, 3.09, 5.895], [4.702, 3.563, 6.453], [7.148, 8.788, 14.628], [4.784, 3.563, 15.186], [1.154, 4.837, 10.853], [0.275, 8.044, 16.914], [3.471, 6.243, 11.102], [4.371, 2.96, 10.775], [5.431, 4.274, 10.728], [9.167, 0.5, 10.2], [7.493, 2.953, 6.32], [2.408, 4.688, 13.62], [7.145, 4.673, 12.642], [9.331, 8.292, 10.885], [1.203, 7.288, 11.833], [9.209, 6.753, 8.686], [0.376, 6.528, 6.868], [5.028, 0.92, 8.937], [8.665, 0.505, 14.899], [9.854, 1.72, 9.351], [5.696, 10.062, 8.437], [9.309, 6.097, 7.238], [1.32, 4.409, 7.849], [2.452, 3.09, 13.209], [7.378, 10.117, 23.706], [6.122, 10.049, 19.271], [2.124, 2.382, 25.472], [5.628, 3.753, 23.996], [5.425, 8.722, 21.852], [7.353, 7.852, 19.824], [3.88, 6.336, 25.099], [0.124, 5.272, 16.636], [2.128, 3.752, 23.999], [4.151, 1.696, 21.566], [9.127, 9.003, 23.999], [1.063, 4.26, 19.604], [5.63, 5.191, 25.522], [6.795, 8.506, 17.987], [0.311, 8.11, 21.405], [7.376, 7.591, 23.515], [0.38, 6.338, 25.099], [0.375, 7.59, 23.514], [9.128, 7.633, 25.472], [2.235, 1.18, 21.252], [1.77, 4.603, 17.544], [5.629, 10.441, 25.522], [2.281, 1.153, 16.208], [3.766, 2.929, 12.27], [5.837, 9.963, 16.837], [5.509, 3.36, 21.835], [2.125, 7.631, 25.474], [6.169, 2.986, 17.61], [2.127, 9.002, 24.0], [7.379, 6.338, 25.098], [3.872, 7.59, 23.516], [2.944, 5.471, 16.078], [0.378, 1.089, 25.097], [0.378, 10.116, 23.708], [8.079, 5.825, 19.151], [6.007, 0.827, 21.57], [8.51, 0.562, 20.665], [9.282, 3.182, 21.794], [0.374, 2.34, 23.512], [3.577, 7.189, 14.222], [6.578, 5.347, 15.626], [7.114, 9.534, 21.058], [3.735, 7.652, 21.38], [9.128, 10.441, 25.522], [3.871, 2.34, 23.513], [5.215, 4.428, 20.014], [0.379, 4.867, 23.709], [2.128, 10.44, 25.523], [2.256, 3.698, 21.949], [5.625, 2.383, 25.468], [1.625, 2.739, 17.049], [5.111, 1.014, 18.16], [2.13, 5.19, 25.524], [3.878, 1.089, 25.097], [9.125, 2.383, 25.468], [3.878, 4.866, 23.709], [5.625, 7.632, 25.47], [9.128, 3.754, 23.996], [4.549, 10.052, 14.142], [7.378, 1.089, 25.095], [3.877, 10.116, 23.709], [8.236, 4.275, 17.961], [0.542, 9.226, 19.631], [5.627, 9.004, 23.998], [0.832, 2.598, 21.33], [7.373, 2.342, 23.512], [4.375, 5.872, 20.923], [7.512, 2.43, 21.214], [9.129, 5.191, 25.522], [9.032, 8.838, 21.878], [7.379, 4.868, 23.706], [2.103, 8.878, 21.94], [9.514, 0.65, 18.629], [4.572, 2.357, 19.694], [2.386, 2.112, 14.462], [7.222, 4.453, 20.428], [8.471, 9.788, 17.87], [4.337, 1.531, 16.248], [3.921, 4.457, 18.151], [5.258, 4.942, 16.753], [8.346, 2.101, 16.874], [5.171, 2.297, 15.437], [1.714, 6.535, 21.193], [3.047, 8.744, 16.61], [8.213, 7.09, 17.413], [0.152, 1.853, 19.427], [8.483, 3.136, 14.398], [5.02, 8.736, 15.23], [3.464, 8.44, 19.512], [6.361, 1.751, 15.046], [6.046, 5.803, 18.6], [7.637, 2.987, 17.897], [9.957, 6.428, 20.132], [8.328, 10.041, 12.513], [1.692, 6.494, 18.59], [2.014, 8.946, 18.21], [7.773, 2.19, 19.116], [1.823, 9.95, 14.544], [9.779, 6.919, 15.792], [1.595, 8.703, 13.188], [3.22, 0.389, 18.105]]}, "structure_after_r2SCAN": {"cell_angstrom": [10.5, 10.5, 31.0], "elements": "Si O O Si Si O O O O Si O O O Si O Si O Si O O O O Si O Si Si Si Si O O Si O O O Si Si Si Si O O O O Si O O O Si O O O O O O O O Si O O O O O O O O O Si O Si O Si O Si O O O Hf O O Hf O Hf Hf Hf O O Hf Hf O Hf O O O Hf O Hf O O O O O Hf Hf O O Hf O Hf O O O O O O Hf Hf O O Hf O O O O O Hf O Hf O O O Hf O Hf O O O Hf Hf O O Hf O O O O U O O O O O O U O B O O O O O U O O O B O O O U O O U U O", "tags": "01111010111010101101110001110011001101001000010100111111110111100010000121221121212121122221121111212221221111211112212212112222221221121211212111111111111111111111111111111", "positions_angstrom": [[6.169, 8.598, 8.858], [0.465, 9.928, 11.997], [3.524, 8.66, 12.042], [9.47, 9.848, 11.338], [0.218, 3.708, 11.464], [3.147, 6.063, 7.098], [7.444, 6.311, 10.478], [7.966, 6.501, 6.355], [5.255, 8.152, 10.122], [8.527, 9.606, 14.091], [1.152, 2.705, 12.31], [3.481, 0.656, 8.518], [9.716, 4.459, 12.446], [1.668, 5.991, 7.789], [5.562, 7.399, 16.63], [1.436, 3.488, 6.489], [0.891, 0.042, 17.301], [2.605, 5.957, 14.593], [7.749, 8.847, 9.049], [8.866, 5.805, 14.426], [5.089, 1.482, 10.485], [1.187, 6.787, 14.535], [9.06, 3.06, 6.835], [9.16, 4.525, 7.479], [2.323, 1.757, 8.706], [8.526, 4.485, 13.512], [6.404, 5.434, 11.457], [1.926, 6.21, 10.789], [2.502, 4.258, 5.476], [5.231, 5.897, 5.698], [8.403, 7.503, 9.832], [9.848, 3.055, 10.254], [0.892, 1.212, 9.227], [1.892, 6.64, 9.268], [4.466, 7.509, 11.384], [8.062, 1.891, 15.292], [6.396, 6.218, 6.842], [1.098, 5.811, 19.923], [6.425, 4.864, 7.78], [9.197, 1.808, 7.868], [9.846, 8.64, 14.301], [5.918, 7.503, 7.698], [6.14, 3.351, 7.202], [2.119, 2.193, 7.153], [5.834, 2.175, 8.272], [3.105, 2.909, 9.673], [3.899, 4.96, 6.126], [5.61, 6.671, 12.199], [10.445, 3.09, 5.895], [4.702, 3.563, 6.453], [7.258, 8.782, 14.68], [4.885, 3.529, 15.188], [1.203, 4.811, 10.86], [0.375, 7.996, 16.895], [3.49, 6.235, 11.095], [4.383, 2.949, 10.77], [5.454, 4.255, 10.734], [9.195, 0.492, 10.218], [7.493, 2.953, 6.32], [2.44, 4.667, 13.635], [7.178, 4.665, 12.653], [9.348, 8.28, 10.872], [1.218, 7.268, 11.831], [9.209, 6.753, 8.686], [0.376, 6.528, 6.868], [5.028, 0.92, 8.937], [8.786, 0.513, 14.872], [9.854, 1.72, 9.351], [5.696, 10.062, 8.437], [9.309, 6.097, 7.238], [1.32, 4.409, 7.849], [2.478, 3.073, 13.212], [7.461, 10.074, 23.712], [6.243, 10.015, 19.272], [2.208, 2.338, 25.478], [5.712, 3.71, 24.003], [5.495, 8.689, 21.842], [7.427, 7.795, 19.837], [3.963, 6.293, 25.105], [0.231, 5.263, 16.586], [2.211, 3.708, 24.005], [4.246, 1.638, 21.595], [9.211, 8.96, 24.005], [1.149, 4.231, 19.583], [5.714, 5.148, 25.529], [6.906, 8.458, 18.01], [0.398, 8.065, 21.42], [7.46, 7.548, 23.521], [0.463, 6.295, 25.105], [0.458, 7.547, 23.521], [9.211, 7.589, 25.478], [2.339, 1.127, 21.263], [1.866, 4.578, 17.557], [5.713, 10.398, 25.528], [2.405, 1.131, 16.204], [3.779, 2.912, 12.264], [5.905, 9.899, 16.834], [5.577, 3.32, 21.833], [2.208, 7.588, 25.48], [6.271, 2.975, 17.607], [2.21, 8.959, 24.007], [7.463, 6.295, 25.104], [3.956, 7.547, 23.522], [3.03, 5.466, 16.078], [0.461, 1.045, 25.103], [0.461, 10.072, 23.715], [8.182, 5.762, 19.195], [6.126, 0.785, 21.57], [8.646, 0.483, 20.6], [9.364, 3.111, 21.782], [0.457, 2.296, 23.519], [3.588, 7.192, 14.178], [6.71, 5.277, 15.688], [7.201, 9.47, 21.094], [3.808, 7.608, 21.404], [9.211, 10.398, 25.529], [3.955, 2.296, 23.519], [5.278, 4.381, 20.02], [0.463, 4.824, 23.716], [2.212, 10.397, 25.529], [2.326, 3.654, 21.937], [5.709, 2.34, 25.474], [1.754, 2.704, 17.053], [5.242, 0.992, 18.188], [2.214, 5.147, 25.53], [3.962, 1.046, 25.103], [9.208, 2.34, 25.474], [3.962, 4.823, 23.715], [5.709, 7.589, 25.477], [9.212, 3.71, 24.003], [4.669, 10.012, 14.164], [7.462, 1.046, 25.102], [3.961, 10.072, 23.715], [8.371, 4.219, 18.01], [0.624, 9.213, 19.624], [5.711, 8.96, 24.004], [0.925, 2.527, 21.353], [7.457, 2.299, 23.518], [4.472, 5.848, 20.908], [7.582, 2.415, 21.232], [9.212, 5.148, 25.529], [9.124, 8.818, 21.879], [7.462, 4.825, 23.713], [2.183, 8.837, 21.939], [9.574, 0.6, 18.661], [4.671, 2.293, 19.704], [2.453, 2.083, 14.46], [7.302, 4.403, 20.448], [8.57, 9.74, 17.838], [4.448, 1.494, 16.255], [3.986, 4.421, 18.175], [5.337, 4.907, 16.761], [8.45, 2.069, 16.879], [5.281, 2.262, 15.444], [1.819, 6.496, 21.19], [3.153, 8.808, 16.57], [8.33, 7.043, 17.444], [0.224, 1.805, 19.421], [8.564, 3.152, 14.414], [5.116, 8.689, 15.255], [3.53, 8.408, 19.514], [6.472, 1.722, 15.054], [6.153, 5.735, 18.603], [7.744, 2.954, 17.908], [10.051, 6.384, 20.153], [8.369, 10.004, 12.523], [1.765, 6.468, 18.586], [2.116, 8.971, 18.217], [7.831, 2.128, 19.12], [1.905, 9.937, 14.495], [9.843, 6.901, 15.796], [1.667, 8.674, 13.173], [3.349, 0.352, 18.135]]}, "run_times": ["melt and quench of 2 cells with the learned potential PET-MAD, 64 runs (173 atoms): 2,401 to 6,276 s each on 4 vCPUs (AMD EPYC, Intel Xeon).", "r²SCAN relaxation, 126 runs (173 atoms): 574 to 7,458 s each on 16 vCPUs (AMD EPYC, Intel Xeon).", "HSE06 single point, 4 runs (173 atoms): 693 to 2,666 s each on 16 vCPUs (AMD EPYC, Intel Xeon)."]}